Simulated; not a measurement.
{"formula": "LiRuO2", "space_group": "Pnnm", "property": "surface energy and work function", "of": {"face": "(3 0 1)", "termination": "half a plane of LiRuO2, with LiRuO2 at 1.42 Å beneath it as cut"}, "method": {"name": "r²SCAN on a slab", "program": "dft", "known_error": "In our r²SCAN tests on four faces of Fe and Ni, work functions were 0.25 to 1.0 eV too low, and Fe's mean surface energy matched measurement; other magnets' are untested."}, "notes": ["The slab was started in the crystal's magnetic order, and no other was tried at the face.", "The surface stress is rough: in our test on one face of a metal, it went from 0.8 to 1.9 N/m with the mesh and the thickness.", "The cut leaves half of one plane on each side, and a face that ends in a whole plane can have very different values.", "The cut breaks 16.4 Li–O (2.05 to 2.08 Å), 16.4 Ru–O (2.06 to 2.07 Å) and 4.1 Ru–Ru (2.74 Å) bonds per nm², for the two new faces together.", "The slab is bare and stoichiometric. A learned potential (PET-OMat) chose its cut and starting positions, from which r²SCAN relaxed it. A reconstruction may have been missed, and no other thickness was tried.", "The remaining notes are on the crystal's structure and ground state.", "Without a U, r²SCAN can turn an insulating oxide or halide with moments into a metal.", "r²SCAN can give a metal moments that are too large, or that the real one lacks, and can choose the wrong order."], "caution": "Some of these results are doubtful; see the notes after them.", "values": {"surface_energy_J_per_m2": 1.6, "work_function_eV": 3.97, "tensile_surface_stress_averaged_over_directions_N_per_m": -0.3, "outer_atoms_move_out_from_slab_middle_A": {"O": -0.17, "Li": 0.23, "Ru": -0.62}}, "structure": {"cell": {"a": 4.978, "b": 5.083, "c": 2.743}, "sites": [["Li", "2a", 0, 0, 0], ["Ru", "2c", 0, 0.5, 0], ["O", "4g", 0.3297, 0.2516, 0]], "relaxed_in": "r²SCAN", "starting_structure": "a calculated one from the Materials Project", "slab": {"atoms": 64, "thickness_A": 11.4, "surface_cell": {"a": 5.08, "b": 9.62, "gamma": 90.0}}}, "ground_state": {"method": "r²SCAN", "program": "dft", "energy_above_hull_meV_per_atom": 93, "magnetic_order": "ferromagnetic", "kind_of_order_is_decided_in_this_method": false}, "notes_on_the_results": {"notes": ["Relaxing moves O atoms by up to 1.6 Å, so the values are of a face that has rearranged, and may no longer end as it was cut.", "Another cut of this face gives 1.76 J/m².", "The remaining notes are on the crystal's structure and ground state.", "The magnetic order is undecided, since the lowest states are too close to rank with confidence."]}, "run_times": {"this_property": ["The learned potential PET-OMat, first guess at the structure, which DFT may not use (8 atoms): 9 s on 4 vCPUs (Intel Xeon).", "The learned potential PET-OMat, screening and relaxations of candidate slabs, 4 runs (at most 96 atoms): from 43 s (1 face) to 6.5 min (13 faces) on 16 vCPUs, summing to 9.1 min.", "r²SCAN relaxation in a fixed cell, 4 runs (spin-polarised, cell with vacuum): from 2.0 min (48 atoms, 56 k-points, 9 steps) to 21 min (64 atoms, 32 k-points, 27 steps) on 16 vCPUs, summing to 35 min.", "r²SCAN single point, 7 runs (spin-polarised): from 56 s (16 atoms, 1,430 k-points) to 7.4 min (48 atoms, 110 k-points, cell with vacuum) on 16 vCPUs, summing to 22 min.", "Together these used 18 vCPU-hours.", "These runs were for 4 cuts of its faces together."]}}